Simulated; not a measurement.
{"formula": "Sr3GeO", "space_group": "Pnma", "property": "core-level shift in X-ray photoemission", "of": {"line": "Sr 3d", "reference": "strontium, in space group 225"}, "method": {"name": "r²SCAN without spin–orbit coupling, with a core electron taken out of one atom in a supercell of 40 atoms, and the valence electrons relaxed (ΔSCF). Our own script subtracts the reference crystal's result", "program": "VASP 6.6.1, with our DFT code and pydefect 0.10.1 for a charged supercell's images", "known_error": "In our tests on 16 lines of oxides with a gap, 11 shifts were 0.4 to 1.5 eV above the measured ones, by 1.1 on average, and the others, which were Ti's and those of the narrow-gap Bi₂O₂Se, were up to 0.8 below them."}, "notes": ["The hole leaves the supercell charged. The screening part includes a correction of +0.18 eV for its periodic images, with the electrons' permittivity of 11.4 to 11.5 that our DFT code gives in r²SCAN.", "Counted from the valence band's top, as the known error's measurements of such crystals are too, a shift tells as much of that top as of the atom's charge. Counted from the Fermi level, as most spectra are, the line would lie higher by up to that top's real distance from the conduction band. The top is r²SCAN's, whose error differs between kinds of state, so a small shift between two crystals with unlike tops may be the functional's.", "The sites of Sr are numbered as the structure lists them, and a value without a site is the mean over its atoms.", "A positive shift is a higher binding energy than the reference's. The initial-state part is from the level's depth in the ground state, and the screening part is positive where the hole is screened less well than in the reference. Satellites, vibrations and surfaces are left out.", "The level's depth is from the crystal's own cell, and the screening part from two runs of the supercell with the same settings, with the hole and without. There the hole's atom is a species of its own, and the others may have softer PAW files.", "The reference was calculated at its measured structure."], "caution": "The crystal's structure or ground state is in some doubt; see the notes after the results.", "values": {"binding_energy_from_the_valence_band_top_eV": 133.42, "binding_energy_shift_eV": -0.78, "initial_state_part_eV": -1.28, "screening_part_eV": 0.5, "binding_energy_from_the_valence_band_top_by_site_eV": {"Sr1": 133.42, "Sr2": 133.42}, "binding_energy_shift_by_site_eV": {"Sr1": -0.78, "Sr2": -0.78}, "initial_state_part_by_site_eV": {"Sr1": -1.28, "Sr2": -1.28}, "screening_part_by_site_eV": {"Sr1": 0.5, "Sr2": 0.51}, "counted_from": "the valence band's top", "reference_counted_from": "the Fermi level"}, "structure": {"cell": {"a": 7.109, "b": 10.06, "c": 7.109}, "sites": [["Sr", "4c", 0.0073, 0.25, 0.0575], ["Sr", "8d", 0.2234, 0.0298, 0.7231], ["Ge", "4c", 0.4804, 0.25, -0.0045], ["O", "4a", 0, 0, 0]], "relaxed_in": "r²SCAN+rVV10", "starting_structure": "a measured one from the Crystallography Open Database"}, "ground_state": {"method": "r²SCAN+rVV10", "program": "our DFT code", "energy_above_hull_meV_per_atom": 0, "magnetic_order": "none"}, "notes_on_the_results": {"notes": ["The remaining notes are on the crystal's structure and ground state.", "At its size, the gap in r²SCAN+rVV10 is typically 20 to 40% too narrow, by our tests, and can be under half the real one."]}, "run_times": {"this_property": ["Our DFT code, r²SCAN DFPT permittivity and Born charges with their ground state (20 atoms, 72 k-points, 392-point k-mesh for the density and further k-points of its own for the field's response): 4.2 min on 16 vCPUs (AMD EPYC).", "pydefect, image-charge correction: 1 s on 4 vCPUs (AMD EPYC).", "Its runs, timed or not, include those on its reference."]}}